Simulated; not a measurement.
{"formula": "MgH2", "space_group": "P4_2/mnm", "property": "relaxed structure and ground state", "method": {"name": "r²SCAN+D3", "program": "dft", "in_general": "The crystal is relaxed with density functional theory in a plane-wave PAW code, using r²SCAN+D3, with spin. That is r²SCAN, a meta-GGA functional, with the D3(BJ) correction for dispersion forces. DFT starts from a learned potential's guess (PET-MAD or PET-OMat) where that lies near the starting structure, and from the starting structure too where the guess goes far. A few collinear magnetic orders are tried wherever a moment survives, and the relaxation keeps the starting symmetry unless such an order lowers it. All this is at 0 K, for perfectly ordered crystals, without zero-point energy, spin–orbit coupling or a Hubbard U. D3 adds an attraction between pairs of atoms, whose strength goes by their elements and their numbers of neighbours. It is used with Becke–Johnson damping and without its three-body term. D4 has one, but its pair terms differ too, since they depend on charges and have other fitted numbers. In the binding between layers, chains or molecules, that difference outweighed the triples in about half of 38 crystals that we compared. For some elements the pairs' strength can change abruptly with the number of neighbours, which put steps of up to 75 meV per atom in the energies of their measured crystals as we scaled the cells. Such steps turned up with Cr, Mn, Fe, Co, Ni, Ge, Mo, Tc, Ru, Pd, In, Sn, W, Re, Tl and Pb, though seldom with some of them."}, "structure": {"cell": {"a": 4.449, "c": 2.983}, "sites": [["Mg", "2a", 0, 0, 0], ["H", "4f", 0.3046, 0.3046, 0]], "relaxed_in": "r²SCAN+D3", "starting_structure": "a measured one from the Crystallography Open Database", "before_relaxation": {"space_group": "P4_2/mnm", "cell": {"a": 4.517, "c": 3.021}, "sites": [["Mg", "2a", 0, 0, 0], ["H", "4f", 0.306, 0.306, 0]]}}, "values": {"volume_Å3_per_atom": 9.84, "density_g_per_cm3": 1.48, "formation_energy_eV_per_atom": -0.284, "band_gap_eV": 4.4, "least_direct_gap_eV": 5.32, "magnetic_order": "none"}, "measured": ["Measured at an unlisted temperature: a = 4.517 Å and c = 3.021 Å (Ellinger et al., Journal of the American Chemical Society 77, 2647, 1955; COD 4124639). The relaxed volume is 4.2% smaller. In the measured cell, the relaxed fractional coordinates put every atom within 0.01 Å of its measured place."], "notes_on_the_results": {"notes": ["Relaxed MgH₂: space group P4_2/mnm, 6 atoms in the primitive cell, 9.84 Å³ per atom, 1.48 g/cm³", "Neighbours: Mg has 6 H (2 at 1.92 and 4 at 1.93 Å) [MgH₆ octahedron, angles 79 to 101°]. H has 3 Mg (1 at 1.92 and 2 at 1.93 Å). The shortest Mg–Mg distance is 2.98 Å.", "Formation energy: −0.284 eV per atom, from hcp Mg (space group P6_3/mmc) and H₂ molecules.", "Magnetism: no moments survive from a start with parallel spins.", "Band gap (r²SCAN+D3): 4.40 eV, indirect, from a point near k = (0.14, 0.14, 0) to a point near k = (0.4, 0.4, 0.5). The least direct gap is 5.32 eV, at a point near k = (0.36, 0.36, 0.5). Here k is in the reciprocal axes of the conventional cell."]}, "run_times": {"this_calculation": ["r²SCAN+D3 single point, 2 runs (6 atoms): 2 s (648 k-points) and 4 s (144 k-points, spin-polarised) on 4 vCPUs (AMD EPYC).", "r²SCAN+D3 relaxation (6 atoms, 144 k-points, 5 steps): 7 s on 4 vCPUs (Intel Xeon).", "r²SCAN+D3 single point with band energies, 3 runs (6 atoms, 144 k-points): from 1 s (bands at 21 k-points) to 2 s (bands at 120 k-points) on 4 vCPUs (AMD EPYC), summing to 4 s.", "s-dftd3, D3 dispersion energies at several volumes (6 atoms): 2 s on 4 vCPUs (Intel Xeon).", "Together these used 76 vCPU-seconds."]}}